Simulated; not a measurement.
{"formula": "Y2AgGa9", "space_group": "P4/mmm", "property": "orbital make-up of the electronic states", "method": {"name": "r²SCAN, with Löwdin's projections of the states", "program": "our DFT code", "known_error": "In our tests on 61 crystals, our DFT code and VASP agreed within 0.05 eV on a centre and 1 point on a share nine times in ten, but another choice of orbitals often changes a share by 10 to 60% of itself, and typically moves a centre by 0.1 eV, or by 0.3 for an early metal's d and 0.7 for a metal's p."}, "notes": ["Our DFT code projects the states on free atoms' orbitals, made orthogonal by Löwdin's method, and our own script averages over energy, so counts and shares are approximate.", "A shell's centre is the mean energy of the middle 80% of its filled states, over all its element's atoms, and its marks are the means around their 10% and 90% points. Its count includes its share of the bonds, so a formally empty shell has one too.", "Energies are from the Fermi level, and states are counted down to −12 eV, or −17 for Y 4d, Ga 4s and Ga 4p. A shell may have gaps between its marks, so its centre is a mean and needn't be a level. Weight in a distant band can pull a mark far out, and the centre too.", "Densities of states are of both spins, and are converged to about 5%, except beside narrow peaks and in dips. Those at the Fermi level are averaged over about 0.1 eV, so beside a steep edge they take in its tail.", "The rest of the states lies in shells that aren't named, such as most elements' outer s, or in no orbital, as between the atoms. Most metals' empty p shells aren't projected on, so their neighbours' counts and shares take in part of that weight.", "The d shell of Y is wide enough to take in part of the neighbours' states, so its weight in the filled states and at the Fermi level can be too high."], "values": {"filled_shells": {"Y 4d": {"electrons_per_atom": 2.4, "centre_eV": -2.73, "lower_mark_eV": -6.8, "upper_mark_eV": -0.5}, "Ag 4d": {"electrons_per_atom": 9.7, "centre_eV": -5.62, "lower_mark_eV": -6.7, "upper_mark_eV": -4.0}, "Ga 4s": {"electrons_per_atom": 1.1, "centre_eV": -6.06, "lower_mark_eV": -9.8, "upper_mark_eV": -1.8}, "Ga 4p": {"electrons_per_atom": 2.0, "centre_eV": -3.7, "lower_mark_eV": -8.5, "upper_mark_eV": -0.8}}, "states_at_the_fermi_level_per_eV_per_atom": 0.26, "mean_states_per_eV_per_atom_in_ranges_from_the_fermi_level": {"−1.5 to 0 eV": 0.37, "−0.3 to 0 eV": 0.3, "0 to 0.3 eV": 0.27, "0 to 1.5 eV": 0.4}, "shares_at_the_fermi_level_percent": {"Ga 4p": 53, "Y 4d": 21, "Ga 4s": 21, "Ag 4d": 2, "the rest": 4}, "states_at_the_fermi_level_per_eV_per_atom_of_its_element": {"Y 4d": 0.34, "Ag 4d": 0.051, "Ga 4s": 0.074, "Ga 4p": 0.18}}, "structure": {"cell": {"a": 4.207, "c": 12.642}, "sites": [["Y", "2g", 0, 0, 0.3241], ["Ag", "1a", 0, 0, 0], ["Ga", "1c", 0.5, 0.5, 0], ["Ga", "2e", 0, 0.5, 0.5], ["Ga", "2h", 0.5, 0.5, 0.3503], ["Ga", "4i", 0, 0.5, 0.1497]], "relaxed_in": "r²SCAN", "starting_structure": "a calculated one from the Alexandria database"}, "ground_state": {"method": "r²SCAN", "program": "our DFT code", "energy_above_hull_meV_per_atom": 97, "magnetic_order": "none"}, "notes_on_the_results": {"notes": ["Within 1.5 eV of the Fermi level the density of states, per eV and atom and averaged over about 0.1 eV, is highest (0.49) at +1.05 eV. Within 1.5 eV of the Fermi level it is lowest (0.26) at +0.05 eV."]}, "run_times": {"this_property": ["Our DFT code, r²SCAN single point with density of states (12 atoms, 243 k-points, 1,536-point k-mesh for the density of states): 21 s on 16 vCPUs (AMD EPYC)."]}}